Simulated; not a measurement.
{"formula": "Y2ScAu2", "space_group": "P4/mbm", "property": "plasma frequency and Fermi velocity", "method": {"name": "r²SCAN", "program": "The DFT code and BoltzTraP2 26.3.1", "known_error": "In our tests on 28 metals, its plasma frequencies missed the measured ones by 13% in the median and were mostly too high, most of all in the magnets Fe and FeSn, at 1.7 and 2.6 times the measured."}, "notes": ["BoltzTraP2 interpolated the bands from 576 irreducible k-points. The sums over the Fermi surface are at 300 K, without spin–orbit coupling. The plasma frequency is Drude's, unscreened. All electrons are taken to have one mean free path λ, which isn't calculated. Correlations that make electrons heavier are left out.", "These are the figures of the magnetic order that is given, and can change much with that order.", "The remaining notes are on the crystal's structure and ground state.", "r²SCAN can give a metal moments that are too large, or that the real one lacks, and can choose the wrong order."], "values": {"plasma_frequency_eV": 2.53, "rms_fermi_velocity_1e5_m_per_s": 2.42, "resistivity_times_mean_free_path_1e-16_ohm_m2": 20.7, "lowest_plasma_frequency_eV": 2.2, "highest_plasma_frequency_eV": 3.08, "resistivity_times_mean_free_path_along_best_axis_1e-16_ohm_m2": 15.0, "resistivity_times_mean_free_path_along_worst_axis_1e-16_ohm_m2": 25.5, "spin_polarisation_of_current_percent": -3}, "structure": {"cell": {"a": 7.94, "c": 3.827}, "sites": [["Y", "4g", 0.1638, 0.6638, 0], ["Sc", "2b", 0, 0, 0.5], ["Au", "4h", 0.3647, 0.8647, 0.5]], "relaxed_in": "r²SCAN", "starting_structure": "a calculated one from the Alexandria database"}, "ground_state": {"method": "r²SCAN", "program": "dft", "energy_above_hull_meV_per_atom": 79, "magnetic_order": "ferromagnetic"}, "notes_on_the_results": {"notes": ["The plasma frequency is 2.20 eV in the ab plane and 3.08 along c, with a root mean square of 2.53.", "The resistivity times λ is 25.5 × 10⁻¹⁶ Ω m² in the ab plane and 15.0 along c, with a harmonic mean of 20.7.", "The mean plasma frequency is 1.76 eV for the majority spin and 1.81 eV for the minority spin, which add in squares. In these sums the two spins have 0.51 and 0.50 states per eV and atom, with root-mean-square velocities of 2.36 and 2.47 × 10⁵ m/s. With one relaxation time, the current's spin polarisation is 3%, in favour of the minority spin."]}, "run_times": {"this_property": ["r²SCAN single point with band energies, 8 runs (10 atoms, 448 k-points, spin-polarised): from 27 s (bands at 42 k-points) to 55 s (bands at 236 k-points) on 16 vCPUs (Intel Xeon), summing to 5.2 min.", "BoltzTraP2, band interpolation and Boltzmann transport, 4 runs (10 atoms, 20 bands): from 4 s (42 irreducible k-points) to 7 s (576 irreducible k-points) on 4 vCPUs (Intel Xeon), summing to 20 s.", "Together these used 84 vCPU-minutes."]}}